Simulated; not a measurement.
{"formula": "Rh3AuAl4", "space_group": "P4/mmm", "property": "Bader charges", "method": {"name": "r²SCAN, with Bader's analysis of the density", "program": "our DFT code", "known_error": "In our tests on over 100 crystals, our DFT code's and VASP's mean charges of an element differed by 0.01 e in the median, and by about 0.3 e at most, in perchlorates, where our DFT code's match a calculation with all the electrons."}, "notes": ["Sites are numbered by element in the order of the structure's list, and are given only where an element's atoms differ by 0.05 e or more.", "A Bader charge is not an oxidation state: in a salt it's usually smaller, and in an alloy it also counts how the atoms share the space.", "Our own script averages the atoms' charges, and gives any maximum of the density on a bond between two like atoms of a non-metal or metalloid to those atoms.", "Electrons between the atoms, as in an electride, count as an atom's unless the density has a maximum there.", "The values leave out spin–orbit coupling."], "values": {"mean_charges_e": {"Rh": -2.18, "Au": -1.57, "Al": 2.03}, "charges_of_unlike_sites_e": {"Rh1": -2.09, "Rh2": -2.22, "Al1": 2.07, "Al2": 1.98}, "mean_basin_volumes_Å3": {"Rh": 22.0, "Au": 23.4, "Al": 5.5}}, "structure": {"cell": {"a": 2.974, "c": 12.595}, "sites": [["Rh", "1a", 0, 0, 0], ["Rh", "2g", 0, 0, 0.24], ["Au", "1b", 0, 0, 0.5], ["Al", "2h", 0.5, 0.5, 0.1195], ["Al", "2h", 0.5, 0.5, 0.3573]], "relaxed_in": "r²SCAN", "starting_structure": "a calculated one from the Alexandria database"}, "ground_state": {"method": "r²SCAN", "program": "our DFT code", "energy_above_hull_meV_per_atom": 42, "magnetic_order": "none"}, "run_times": {"this_property": ["Our DFT code, r²SCAN single point with Bader charges (8 atoms, 864 k-points): 19 s on 4 vCPUs (AMD EPYC)."]}}